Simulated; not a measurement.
{"formula": "Tl3Ba2NpS6", "space_group": "C2/m", "property": "refractive index and optical absorption", "method": {"name": "r²SCAN+rVV10 by independent particles, moved to HSE06's gap, without excitons, local fields, phonons or spin–orbit coupling", "program": "dft", "known_error": "We have no test on magnets, and in our tests on 54 other crystals with direct gaps over 1.2 eV, it missed the refractive index measured below the gap by 3% on average."}, "notes": ["In a magnet one shift for all transitions is crude, and those within an ion's own shell, which colour many such crystals, are missing. With Tl and Np, spin–orbit coupling could lower the edge by anything from almost nothing to about 1.2 eV, and no value from this spectrum is corrected for that. If p, d or f levels of Tl and Np form a band edge, spin–orbit coupling mixes them, which can brighten a weak or forbidden transition, though not one that parity forbids, and can shrink the spread between polarisations. r²SCAN+rVV10 misplaces the f levels of Np, so the transitions from or to them are unreliable.", "Spin–orbit coupling, which is left out, splits a partly filled f shell, and may change the gap and this spectrum markedly.", "The onsets share the error of HSE06's gap. We have no test on such magnets, and in our tests on four magnetic dioxides of actinides HSE06 missed the measured gap by 0.3 eV on average.", "The remaining notes are on the crystal's structure and ground state.", "A partly filled 5f shell has several states in r²SCAN, and a calculation can end in one that is up to 0.1 eV per atom above the lowest, with another gap and another ranking of the magnetic orders.", "The ground state's moments on neptunium are the spins alone, without the orbital moments that spin–orbit coupling brings. The real moments on neptunium, and their order, may be quite different, or they may vanish.", "r²SCAN puts the filled 5f levels of neptunium too high and the empty ones too low, so the real gap may be much wider than r²SCAN's.", "r²SCAN+rVV10 can choose the wrong magnetic order, or give one to a crystal that really has none."], "caution": "Some of these results are doubtful; see the notes after them.", "structure": {"cell": {"a": 7.666, "b": 13.083, "c": 7.503, "beta": 109.15}, "sites": [["Tl", "2a", 0, 0, 0], ["Tl", "4g", 0, 0.3376, 0], ["Ba", "4h", 0, 0.1654, 0.5], ["Np", "2d", 0, 0.5, 0.5], ["S", "4i", 0.2858, 0, 0.7272], ["S", "8j", 0.2117, 0.3602, 0.7073]], "relaxed_in": "r²SCAN+rVV10", "starting_structure": "a calculated one from the Alexandria database"}, "values": {"refractive_index_at_long_wavelengths": 2.59, "electronic_permittivity": 6.71, "refractive_index_at_589_nm": 2.96, "refractive_index_at_589_nm_by_polarisation": {"at 31° from a": 2.77, "at 15° from b": 2.92, "at 48° from c": 3.17}, "birefringence_at_long_wavelengths": 0.171, "birefringence_at_589_nm": 0.395, "abbe_number": null, "onset_of_direct_absorption_at_1_per_μm_eV": 1.55, "onset_above_band_gap_eV": 0.11, "onset_of_direct_absorption_at_10_per_μm_eV": 2.33, "direct_absorption_at_589_nm_per_μm": 3.8, "efficiency_of_an_ideal_solar_cell_0.5_μm_thick_by_direct_absorption_percent": 27.3}, "ground_state": {"method": "r²SCAN+rVV10", "program": "dft", "energy_above_hull_meV_per_atom": 54, "magnetic_order": "antiferromagnetic"}, "notes_on_the_results": {"notes": ["Every transition is moved up by 0.69 eV, which makes the least direct gap 1.52 eV, as in HSE06. The band gap in HSE06 is 1.44 eV, and without phonons nothing is absorbed between the two.", "The transition across r²SCAN+rVV10's least direct gap is forbidden or nearly so: its Kane energy 2|p|²/m is under 0.01 eV. The first transition at that point whose mean Kane energy is 1 eV or more lies 2.48 eV higher.", "Some polarisation reaches 1 per μm at 1.53 eV, and at 2.11 eV all of them do, a spread of 0.58 eV. The first polarisation lies at 28° from c and the last at 26° from a, 67° apart.", "Up to 9 eV, the mean ε₂, smoothed by 0.1 eV, has peaks of 0.89 at 1.7 eV, 3.3 at 3.0 eV and 10 at 5.2 eV.", "Light of 589 nm lies above the direct gap, so the index there is the real part of a complex one, which we haven't tested and which can change fast with the wavelength. The mean index rises by 0.0588 from 656 to 486 nm, for an Abbe number of 33.4, which doesn't count, since the crystal absorbs at or near those wavelengths.", "Sunlight (AM1.5G) offers 31.4 mA/cm² above the band gap of 1.44 eV, of which a film 500 nm thick on a mirror, with no reflection at its front, absorbs 26.1 by direct transitions. With only the radiative loss of a perfect absorber with that gap, a film's efficiency would be 27.3%."]}, "run_times": {"this_property": ["HSE06 single point with band energies, 2 runs (24 atoms, 12 k-points, bands at 7 k-points, spin-polarised): 19 to 31 min each on 32 vCPUs (AMD EPYC).", "PBEsol+U single point, 2 runs (24 atoms, 4 k-points, spin-polarised): 21 s to 3.3 min each on 4 vCPUs (AMD EPYC).", "PBEsol+U search for the lowest filling of the orbitals (24 atoms, 4 k-points, spin-polarised, light settings): 3.0 min on 4 vCPUs (AMD EPYC).", "HSE06 single point with band energies, with its SCF unconverged (24 atoms, 12 k-points, bands at 7 k-points, spin-polarised): 1.9 min on 32 vCPUs (AMD EPYC).", "r²SCAN+rVV10 single point with independent-particle optics, 2 runs (24 atoms, 90 k-points, spin-polarised): 8.0 min (1 k-point for the optics, 82 empty bands) and 68 min (169 empty bands, k·p interpolation between the k-points) on 32 vCPUs (AMD EPYC).", "Together these used 69 vCPU-hours."]}}